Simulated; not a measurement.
{"fragment": "CH3", "formula": "CH3", "covered_by": "CH2CHCH2*, 3 in the cell, or 2.9 a nm²", "face": "Ru(0001)", "about": "Part of a network of reactions for the thermal atomic layer deposition of Ru on itself. The slab was cut from the crystal at rev-vdW-DF2's lattice (a = 2.711, c = 4.276 Å), and is 6.4 Å thick, with its lowest 50% of atoms held. In rev-vdW-DF2's tests of this slab with Cl, CO and an adatom, a finer k-mesh than the energies' moved an energy of adsorption by up to 0.01 eV (0.5%), a wider cell (where the site was the same) by 0.01 eV (0.6%), and more held layers by 0.07 eV (3.3%), where the percentages are of those energies' mean size.", "method": "Plane-wave PAW DFT in our DFT code. rev-vdW-DF2 made the structures and vibrations, from starts that learned potentials proposed, and r²SCAN+rVV10, optB88-vdW and RPBE are single points on those structures. optB88-vdW is close kin to rev-vdW-DF2, so their agreement shows little. RPBE has no dispersion, so it binds large fragments too weakly, to the slab and to each other. A star marks what is adsorbed. Energies are electronic, with no zero-point energy unless they say so. PET-MAD ran with D3 dispersion. The slab is Ru64, with its lowest 32 atoms held, in a cell of 1.02 nm² by 22.5 Å, with a dipole correction. Its k-mesh is 2×2 shifted for structures and 3×3 shifted for energies, which are extrapolated from a Gaussian smearing of 0.2 eV. Each energy had a search for lower electronic states. rev-vdW-DF2's also tested for a magnet, and the other methods have spin only where it found one. In a bond or a structure the slab's atoms are marked (s) and the layer's (l), and z is from the slab's highest atom under the layer alone. Atoms count as bonded within 1.22 times the sum of their covalent radii plus 0.1 Å, and hollows of different stacking aren't told apart. Wavenumbers are with the slab held still, so by the reduced mass the stretch of a bond to one of its atoms is too low, by up to about half where that atom is much the lighter. The layer is held still too, so the stretch of a heavy atom's bond to one of its light atoms can be several times too low. The layer's copies are spectators, and whatever the equation names is added to them. Every structure has that same count, which stay whole on the slab but are arranged anew, and its energy is taken against the layer alone, as its own search arranged it, which needn't be the lowest way. What is added can squeeze the spectators into the rest of a small cell, which can cost more than on a wide face at this coverage. Only a metal atom that is added, bare or in a complex, may bond to spectators, and not if one of its ligands is their like. Any other bond to one counts as another species, and so as another step. Whether such a layer would form, or last at a process's temperature, isn't tested here.", "the_layer_alone_in_rev-vdW-DF2": {"copies_by_their_bonds": {"C to 1 Ru (×3)": 2, "C to 1 Ru; C to 2 Ru (×2)": 1}}, "known_errors": ["Against 9 binding energies of H, O and small molecules on Ru, Rh and Ir, derived from measurements, the mean absolute error was 0.33 eV (29% of the mean size) in rev-vdW-DF2, 0.49 (43%) in r²SCAN+rVV10, 0.33 (29%) in optB88-vdW and 0.29 (25%) in RPBE. In rev-vdW-DF2, all of them were too strong. RPBE's error is mostly that of NH₃ and two alkanes, which it binds too weakly or not at all. In rev-vdW-DF2, 7 differences between them of over 0.2 eV (0.61 on average) were 25% off, and 100% had the right sign. So rev-vdW-DF2 missed our pass mark (0.2 eV and 25%, with differences under 50% off and 85% right in sign). Trends between faces are barely tested. No measured case had a halogen, a precursor or a large ligand, or was on Mo or a compound.", "That check is of clean faces. Among spectators only two values were checked, water's binding among O on Ru and CO's barrier to burning among O on Rh (with 0.44 of a layer, against the measured 0.5), and the mean absolute error was 0.18 eV (20% of the mean size) in rev-vdW-DF2, 0.33 (37%) in r²SCAN+rVV10, 0.18 (21%) in optB88-vdW and 0.27 (30%) in RPBE. These are too few for a pass.", "A lower arrangement may exist. A fragment that is no step's reactant has seldom had such a start.", "Of 161 random states and tops on covered faces, a search twice as long from another seed found one lower by over 0.1 eV for 29 (18%), by 1.12 eV at most, and only a higher one for 25. It found one for 1 of the 2 that had none.", "In 14 random cases with no spin in the narrower cells, VASP's r²SCAN+rVV10 gave the saddles' heights over their two ends within 0.008 eV of this program's on average (1.0% of their mean size), and 0.04 eV at worst."], "search": "The learned potential PET-MAD relaxed 72 starts, and then 32 changes to the lowest. Some were set aside, as a spectator broke up (10 starts); it bonded to a spectator (5 starts). Another learned potential relaxed the lowest again. DFT relaxed 5 of the proposed structures.", "reaction": "CH3(g) → CH3*", "its_energy_eV": {"covered": {"rev-vdW-DF2": -2.33, "r²SCAN+rVV10": -2.33, "optB88-vdW": -2.15, "RPBE": -1.39, "range": "0.94 eV, 46% of their mean size (0.18 eV without RPBE)", "signs": "agree"}, "clean": {"rev-vdW-DF2": -2.48, "r²SCAN+rVV10": -2.46, "optB88-vdW": -2.33, "RPBE": -1.78}}, "rise_from_the_clean_face_eV": {"rev-vdW-DF2": 0.16, "r²SCAN+rVV10": 0.13, "optB88-vdW": 0.19, "RPBE": 0.39, "range": "0.26 eV, 120% of their mean size (0.06 eV without RPBE)", "signs": "agree"}, "in_rev-vdW-DF2": {"bonded": "C to 3 Ru", "bonded_on_the_clean_face": "C to 3 Ru", "bonds_to_the_slab_Å": {"C1–Ru(s)": [2.27, 2.31, 2.32]}, "own_bonds_Å": {"C1–H2": 1.12, "C1–H3": 1.12, "C1–H4": 1.12}, "bader_charge_e": -0.33, "bader_charges_e": {"C1": -0.39, "H2": 0.02, "H3": 0.01, "H4": 0.02}, "work_function_eV": {"the_layer_alone": 3.92, "with_it": 3.77}, "wavenumbers_cm-1": "210 242 343 399 420 491 1126 1287 1296 2707 2762 2779", "to_the_nearest_spectators_Å": ["H3–H(l) 2.13", "H4–H(l) 2.34", "H2–H(l) 2.63"], "structure_Å": "C1 0.00 0.00 1.67; H2 -0.02 1.03 2.11; H3 0.92 -0.50 2.08; H4 -0.88 -0.54 2.10; Ru(s) -1.33 -0.81 -0.05; Ru(s) 1.34 -0.79 -0.04; Ru(s) -0.03 1.50 -0.05; H(l) 0.17 -2.41 2.66; H(l) -3.11 -1.12 2.51; H(l) 0.66 3.51 2.66"}, "run_times": ["a search for a fragment's layers with the learned potential PET-MAD (136 atoms): 3,846 s on 16 vCPUs (AMD EPYC).", "anneals by molecular dynamics, and relaxations with a learned potential, and not DFT (88 atoms): 125 s on one shared H100.", "relaxations with a learned potential, and not DFT, 2 runs (88 to 92 atoms): 2 s each on one shared H100.", "rev-vdW-DF2 relaxation of a slab in our DFT code, 9 runs (88 to 92 atoms): 64 to 344 s each on 16 vCPUs (AMD EPYC, Intel Xeon).", "rev-vdW-DF2 single point on a slab in our DFT code, with a search for lower electronic states, 4 runs (88 to 92 atoms): 33 to 490 s each on 16 vCPUs (AMD EPYC).", "a search for a fragment's poses with the learned potential PET-MAD (68 atoms): 67 s on 16 vCPUs (AMD EPYC).", "a search for a fragment's poses among spectators with the learned potential PET-MAD (92 atoms): 254 s on 16 vCPUs (AMD EPYC).", "r²SCAN+rVV10 single point on a slab in our DFT code, with a search for lower electronic states, 2 runs (88 to 92 atoms): 179 to 187 s each on 16 vCPUs (AMD EPYC, Intel Xeon).", "optB88-vdW single point on a slab in our DFT code, with a search for lower electronic states, 2 runs (88 to 92 atoms): 106 to 111 s each on 16 vCPUs (Intel Xeon).", "RPBE single point on a slab in our DFT code, with a search for lower electronic states, 2 runs (88 to 92 atoms): 78 to 113 s each on 16 vCPUs (Intel Xeon).", "rev-vdW-DF2 force constants of an adsorbate by finite differences in our DFT code (92 atoms): 458 s on 16 vCPUs (Intel Xeon)."]}